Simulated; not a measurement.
{"formula": "Ca3Fe2O5Br2", "space_group": "I4/mmm", "property": "electric field gradients and quadrupole couplings", "method": {"name": "r²SCAN+U+rVV10 (U = 2.5 eV on Fe)", "program": "dft", "known_error": "In our tests on 74 crystals, none a known magnet or with a U, 83 quadrupole couplings lay typically 10% from the measured ones, but small ones can be far off, and in four salts with nearly degenerate d orbitals Fe's Mössbauer splittings were mostly 1.6 to 3 times too large."}, "notes": ["The gradients are for atoms at rest. Vzz is the tensor's principal value of largest size. A coupling is the size of eQVzz/h, for the isotope's tabulated quadrupole moment Q (Stone, IAEA, INDC(NDS)-0833, 2021). A site's number counts its element's sites in the structure's order.", "The gradients are those of the magnetic state, whose order, uneven filling of the orbitals or slight distortion can give a site a gradient or an asymmetry that the structure's symmetry forbids. Where it makes a site's atoms differ, the largest is given. An NQR line leaves out the hyperfine field of that order, which would split it.", "The remaining notes are on the crystal's structure and ground state.", "In our tests on oxides, the gap in r²SCAN with a U missed measured ones by 0.5 eV on average, and was about as often too wide as too narrow.", "r²SCAN+U+rVV10 can choose the wrong magnetic order, or give one to a crystal that really has none."], "values": {"sites": {"Ca1": {"Vzz_1e21_V_per_m2": 0.49, "asymmetry": 0.0, "isotope": "43Ca", "quadrupole_coupling_size_MHz": 0.482, "highest_NQR_line_MHz": 0.103}, "Ca2": {"Vzz_1e21_V_per_m2": 0.97, "asymmetry": 0.0, "isotope": "43Ca", "quadrupole_coupling_size_MHz": 0.958, "highest_NQR_line_MHz": 0.205}, "Fe": {"Vzz_1e21_V_per_m2": 6.69, "asymmetry": 0.0}, "O1": {"Vzz_1e21_V_per_m2": 4.22, "asymmetry": 0.0, "isotope": "17O", "quadrupole_coupling_size_MHz": 2.61, "highest_NQR_line_MHz": 0.784}, "O2": {"Vzz_1e21_V_per_m2": 4.15, "asymmetry": 0.71, "isotope": "17O", "quadrupole_coupling_size_MHz": 2.57, "highest_NQR_line_MHz": 0.712}, "Br": {"Vzz_1e21_V_per_m2": 1.06, "asymmetry": 0.0, "Vzz_axis": "along c (towards a neighbouring Fe)", "isotope": "79Br", "quadrupole_coupling_size_MHz": 7.88, "highest_NQR_line_MHz": 3.94}}}, "structure": {"cell": {"a": 3.867, "c": 24.987}, "sites": [["Ca", "2a", 0, 0, 0], ["Ca", "4e", 0, 0, 0.1412], ["Fe", "4e", 0, 0, 0.4248], ["O", "2b", 0, 0, 0.5], ["O", "8g", 0, 0.5, 0.0849], ["Br", "4e", 0, 0, 0.3037]], "relaxed_in": "r²SCAN+U+rVV10 (U = 2.5 eV on Fe)", "starting_structure": "a calculated one from the Materials Project"}, "ground_state": {"method": "r²SCAN+U+rVV10", "program": "dft", "energy_above_hull_meV_per_atom": 8, "magnetic_order": "antiferromagnetic"}, "notes_on_the_results": {"notes": ["By Löwdin's projections, Br's p orbital along the axis of Vzz holds 1.83 electrons, and the two across it 1.83 each on average. These counts move charge from anions to cations, so they compare only between sites with like neighbours, and to about 0.03 electron. In our tests an imbalance of under 0.2 electron followed the gradient poorly."]}, "run_times": {"this_property": ["r²SCAN+U+rVV10 single point with electric field gradients (24 atoms, 100 k-points, spin-polarised): 55 s on 16 vCPUs (Intel Xeon).", "r²SCAN+U+rVV10 single point (24 atoms, 100 k-points, spin-polarised): 56 s on 16 vCPUs (Intel Xeon).", "Together these used 30 vCPU-minutes."]}}